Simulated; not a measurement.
{"formula": "Cu3ZnMn4O12", "space_group": "Im-3", "property": "magnetic ground state among collinear orders", "method": {"name": "r²SCAN+U (U = 3 eV on Cu and 1.7 eV on Mn)", "program": "dft", "known_error": "On oxides and halides with a U in our tests, it told rightly whether a magnet has a net moment or is an antiferromagnet in 158 of 184, missed measured ordered moments by 0.3 μB on average, and gave an order to 10 of 11 that really have none. Its competing phases and elements may have used any of our builds. Put on one zero, their energies agreed within 0.13 meV per atom in nine of ten, but about one magnetic run in fifty ended in another state."}, "notes": ["The moments are spins alone, and a site's is that within a sphere whose radius is about 0.4 of its atom's shortest bond.", "In our tests on ten oxides and oxychlorides of divalent Cu, the gap in r²SCAN with a U missed measured ones by 0.4 eV on average, and was from 1.0 too narrow to 0.4 too wide.", "Where Cu is beyond divalent, the gap and the moments can be false: r²SCAN with a U gave both to LaCuO₃, whose films are paramagnetic metals (Wang et al., arXiv:2504.07369, 2025)."], "caution": "Some of these results are doubtful; see the notes after them.", "values": {"magnetic_order": "ferrimagnetic", "kind_of_order_is_decided_in_this_method": true, "net_moment_μB_per_formula_unit": 9.0, "magnetisation_T": 0.57, "site_moments_μB": {"Cu": -0.66, "Mn": 2.56, "O": -0.06}, "list_of_orders": [{"order": "the ground state's order (spins opposed in all of the Cu–Mn pairs at 3.11 Å and none of the Mn–Mn pairs at 3.60 Å)", "energy_meV_per_magnetic_atom": -71}, {"order": "spins opposed in 3/4 of the Cu–Mn pairs at 3.11 Å and half of the Mn–Mn pairs at 3.60 Å", "energy_meV_per_magnetic_atom": -56}, {"order": "spins opposed in half of the Cu–Mn pairs at 3.11 Å and 1/3 of the Mn–Mn pairs at 3.60 Å", "energy_meV_per_magnetic_atom": -40}, {"order": "spins opposed in half of the Cu–Mn pairs at 3.11 Å and all of the Mn–Mn pairs at 3.60 Å", "energy_meV_per_magnetic_atom": -38}, {"order": "parallel spins", "energy_meV_per_magnetic_atom": 0}]}, "structure": {"cell": {"a": 7.165}, "sites": [["Cu", "6b", 0, 0.5, 0.5], ["Zn", "2a", 0, 0, 0], ["Mn", "8c", 0.25, 0.25, 0.25], ["O", "24g", 0, 0.1805, 0.2992]], "relaxed_in": "r²SCAN+U (U = 3 eV on Cu and 1.7 eV on Mn)", "starting_structure": "a calculated one from the Alexandria database"}, "ground_state": {"method": "r²SCAN+U", "program": "dft", "energy_above_hull_meV_per_atom": 83}, "notes_on_the_results": {"notes": ["By their coarse meshes of k-points, the list's energies can be several meV off.", "Spins are opposed in all of the Cu–Mn pairs at 3.10 Å and in none of the Cu–Cu pairs at 3.58 Å. The pairs that O bridges at over 140° are Mn–O–Mn at 3.58 Å (142°), all parallel.", "This is the lowest state found from 12 collinear starts. The list's distances and energies, per Cu or Mn atom, are from rougher runs with fewer k-points, on the structure relaxed from parallel spins. With the two compared states relaxed and with the full k-points, this state lies 73 meV per Cu or Mn atom below parallel spins. The list leaves out further states, from −38 up.", "The electrons with a U may settle in several states, and this is the lowest that a search found in this cell."]}}